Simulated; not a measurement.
{"formula": "V2MoO8", "space_group": "Cmm2", "property": "spin–orbit splittings at the band edges", "method": {"name": "r²SCAN with spin–orbit coupling", "program": "dft", "known_error": "In our tests on 11 semiconductors with no atom heavier than tellurium, r²SCAN's split-off energies were typically 5% under the measured ones (in Carrier and Wei, arXiv:cond-mat/0403409), while its gaps are usually too narrow, and its spin splittings have had only one test against measurement (Sakano et al., arXiv:1205.3005)."}, "notes": ["The bands, and so the gap, were made self-consistent with spin–orbit coupling, with no atom moved.", "Coordinates of k are in the reciprocal axes of the conventional cell.", "The remaining notes are on the crystal's structure and ground state.", "A real form can lie above another if it is made at high pressure or temperature. DFT can also misrank two forms, as r²SCAN puts rutile above anatase, and hcp Co above bcc.", "The gap in r²SCAN+rVV10 is typically 20 to 30% too narrow, by our tests."], "values": {"r²SCAN_gap_without_the_coupling_eV": 1.16, "r²SCAN_gap_with_the_coupling_eV": 1.16, "valence_top_at": "near k = (0.47, 0.01, 0.5)", "conduction_bottom_at": "near k = (0, 0.01, 0)", "valence_spin_splitting_meV": 0, "conduction_spin_splitting_meV": 0, "conduction_spin_splitting_coefficient_α_eV_Å": "under 0.05"}, "structure": {"cell": {"a": 3.64, "b": 19.148, "c": 4.061}, "sites": [["V", "4e", 0, 0.1878, 0], ["Mo", "2a", 0, 0, 0.0236], ["O", "2a", 0, 0, 0.6059], ["O", "2b", 0, 0.5, 0.1215], ["O", "4e", 0, 0.0978, 0.0991], ["O", "4e", 0, 0.1869, 0.6099], ["O", "4e", 0, 0.291, 0.0839]], "relaxed_in": "r²SCAN+rVV10", "starting_structure": "a calculated one from the Materials Project"}, "ground_state": {"method": "r²SCAN+rVV10", "program": "dft", "energy_above_hull_meV_per_atom": 44, "magnetic_order": "none"}, "notes_on_the_results": {"notes": ["Without the coupling, neither edge is a threefold level that lies clear of the other bands, so no split-off energy is given.", "Spins at the valence edge: the band's two branches lie within 1 meV of each other. The edge lies 0.168 Å⁻¹ from the zone-boundary point k = (0.5, 0.5, 0.5), where time reversal makes them meet, and 12 meV higher than the band there. That is more than the splitting, so the edge has been moved by something else, and no Rashba coefficient describes it.", "Spins at the conduction edge: the band's two branches lie within 1 meV of each other. Near Γ they have no splitting that is linear in k, or one with a coefficient under 0.05 eV Å.", "The remaining notes are on the crystal's structure and ground state.", "Another structure of this formula, one from the Materials Project in space group Cm, lies 17 meV per atom below the crystal."]}, "run_times": {"this_property": ["r²SCAN single point, 2 runs (11 atoms): 6 s (80 k-points) and 12 s (320 k-points) on 4 vCPUs (AMD EPYC).", "r²SCAN single point with band energies, 3 runs (11 atoms, 80 k-points): from 6 s (bands at 13 k-points) to 22 s (bands at 96 k-points) on 4 vCPUs (AMD EPYC), summing to 36 s.", "r²SCAN+SOC single point with band energies (11 atoms, 80 k-points, with a search for the band edges): 1.8 min on 16 vCPUs (AMD EPYC).", "Together these used 32 vCPU-minutes."]}}